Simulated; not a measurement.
{"fragment": "O", "formula": "O", "face": "D0₂₃-ZrAl₃(110)", "about": "Part of a network of reactions for the thermal atomic layer deposition of ZrAl3 on itself. The slab was cut from the crystal at rev-vdW-DF2's lattice (a = 4.007, c = 17.296 Å), and is 8.6 Å thick, with its lowest 57% of atoms held and Al outermost. In rev-vdW-DF2 it had the lowest surface energy of 26 endings of 5 low-index faces that aren't polar, each in its smallest cell, at chemical potentials midway between those of the film's equilibria with its two neighbouring solids. In rev-vdW-DF2's tests of this slab with Cl, CO and an adatom, a finer k-mesh than the energies' moved an energy of adsorption by up to 0.03 eV (1.9%), a wider cell (where the site was the same) by 0.01 eV (0.7%), and more held layers by 0.05 eV (3.6%), where the percentages are of those energies' mean size. The film is taken to be this form of the crystal, though it may grow in another, or be amorphous.", "method": "Plane-wave PAW DFT. rev-vdW-DF2 made the structures and vibrations, from starts that learned potentials proposed, and r²SCAN+rVV10, optB88-vdW and RPBE are single points on those structures. optB88-vdW is close kin to rev-vdW-DF2, so their agreement shows little, and RPBE has no dispersion, so it binds large fragments too weakly. A star marks what is adsorbed. Each fragment is alone in its cell on a clean face, where a film that grows is crowded and rough. Energies are electronic, with no zero-point energy unless they say so. The slab is Al66Zr18, with its lowest 48 atoms held, in a cell of 1.47 nm² by 22.5 Å, with a dipole correction. Its k-mesh is 2×2 shifted for structures and 3×3 shifted for energies, which are extrapolated from a Gaussian smearing of 0.2 eV. Each energy had a search for lower electronic states. rev-vdW-DF2's also tested for a magnet, and the other methods have spin only where it found one. Free molecules and solids were relaxed in rev-vdW-DF2 too, in cells and meshes of their own, and each method has one cutoff for them and the slab. Atoms count as bonded within 1.22 times the sum of their covalent radii plus 0.1 Å, and hollows of different stacking aren't told apart. Wavenumbers are with the slab held still, so by the reduced mass the stretch of a bond to one of its atoms is too low, by up to about half where that atom is much the lighter.", "search": "The learned potential PET-MAD relaxed 32 starts, which were made by docking it at random sites. Another learned potential relaxed 48 more starts. DFT relaxed 4 of the proposed structures.", "known_errors": ["Against 9 binding energies of H, O and small molecules on Ru, Rh and Ir, derived from measurements, the mean absolute error was 0.33 eV (29% of the mean size) in rev-vdW-DF2, 0.49 (43%) in r²SCAN+rVV10, 0.33 (29%) in optB88-vdW and 0.29 (25%) in RPBE. In rev-vdW-DF2, all of them were too strong. RPBE's error is mostly that of NH₃ and two alkanes, which it binds too weakly or not at all. In rev-vdW-DF2, 7 differences between them of over 0.2 eV (0.61 on average) were 25% off, and 100% had the right sign. So rev-vdW-DF2 missed our pass mark (0.2 eV and 25%, with differences under 50% off and 85% right in sign). Trends between faces are barely tested. No measured case had a halogen, a precursor or a large ligand, or was on Mo or a compound.", "A random 75 early fragments were searched again, about three times as hard and from another seed. In rev-vdW-DF2 that found a state over 0.1 eV lower (3% of a mean formation energy) in 6 of them, by at most 0.8 eV. The larger ones among them had had about 50 to 65 starts on PET-MAD, where later ones have 112."], "formation_energy_eV": {"reaction": "H2O(g) → O* + H2(g)", "rev-vdW-DF2": -1.87, "r²SCAN+rVV10": -1.91, "optB88-vdW": -2.05, "RPBE": -1.41, "range": "0.64 eV, 35% of their mean size (0.18 eV without RPBE)", "signs": "agree"}, "in_rev-vdW-DF2": {"bonded": "O to 2 Al and 1 Zr", "bonds_to_the_slab_Å": {"O1–Al(s)": [1.79, 1.79], "O1–Zr(s)": [2.29]}, "bader_charge_e": -1.65, "work_function_eV": {"clean": 4.21, "with_it": 4.22}, "d_band_centre_of_the_bonded_atoms_when_clean_eV": 1.24, "largest_move_of_a_slab_atom_Å": 0.17, "wavenumbers_cm-1": "286 386 603", "poses_and_their_eV_above_it_on_the_structures_mesh": [["O to 2 Al and 1 Zr", 0.0], ["O to 3 Al", 0.05], ["O to 2 Al and 2 Zr", 0.11], ["O to 2 Al", 0.12]], "structure_Å": "O1 0.00 0.00 0.27; Zr(s) 1.11 -1.09 -1.41; Al(s) -1.59 -0.65 -0.25; Al(s) 0.62 1.60 -0.25"}, "run_times": ["a search for a fragment's poses with the learned potential PET-MAD (85 atoms): 129 s on 16 vCPUs (Intel Xeon).", "relaxations with a learned potential, and not DFT (85 atoms): 4 s on one shared H100.", "rev-vdW-DF2 relaxation of a slab, 5 runs (84 to 85 atoms): 34 to 81 s each on 16 vCPUs (AMD EPYC, Intel Xeon).", "rev-vdW-DF2 single point on a slab, with a search for lower electronic states, 4 runs (84 to 85 atoms): 20 to 526 s each on 16 vCPUs (AMD EPYC, Intel Xeon).", "r²SCAN+rVV10 single point on a slab, with a search for lower electronic states, 2 runs (84 to 85 atoms): 74 to 475 s each on 16 vCPUs (AMD EPYC, Intel Xeon).", "optB88-vdW single point on a slab, with a search for lower electronic states, 2 runs (84 to 85 atoms): 64 to 95 s each on 16 vCPUs (Intel Xeon).", "RPBE single point on a slab, with a search for lower electronic states, 2 runs (84 to 85 atoms): 25 to 37 s each on 16 vCPUs (AMD EPYC, Intel Xeon).", "rev-vdW-DF2 force constants of an adsorbate by finite differences in the DFT code (85 atoms): 74 s on 16 vCPUs (AMD EPYC)."]}